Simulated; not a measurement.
{"formula": "Y5NiRu4", "space_group": "P4/mmm", "property": "plasma frequency and Fermi velocity", "method": {"name": "r²SCAN", "program": "The DFT code and BoltzTraP2 26.3.1", "known_error": "In our tests on 28 metals, its plasma frequencies missed the measured ones by 13% in the median and were mostly too high, most of all in the magnets Fe and FeSn, at 1.7 and 2.6 times the measured."}, "notes": ["BoltzTraP2 interpolated the bands from 4680 irreducible k-points. The sums over the Fermi surface are at 300 K, without spin–orbit coupling. The plasma frequency is Drude's, unscreened. All electrons are taken to have one mean free path λ, which isn't calculated. Correlations that make electrons heavier are left out."], "structure": {"cell": {"a": 3.398, "c": 16.836}, "sites": [["Y", "1a", 0, 0, 0], ["Y", "2g", 0, 0, 0.2008], ["Y", "2g", 0, 0, 0.4001], ["Ni", "1d", 0.5, 0.5, 0.5], ["Ru", "2h", 0.5, 0.5, 0.1008], ["Ru", "2h", 0.5, 0.5, 0.3045]], "relaxed_in": "r²SCAN", "starting_structure": "a calculated one from the Alexandria database"}, "values": {"plasma_frequency_eV": 5.16, "rms_fermi_velocity_1e5_m_per_s": 6.35, "resistivity_times_mean_free_path_1e-16_ohm_m2": 12.4, "lowest_plasma_frequency_eV": 5.08, "highest_plasma_frequency_eV": 5.19, "resistivity_times_mean_free_path_along_best_axis_1e-16_ohm_m2": 12.1, "resistivity_times_mean_free_path_along_worst_axis_1e-16_ohm_m2": 13.1}, "ground_state": {"method": "r²SCAN", "program": "dft", "energy_above_hull_meV_per_atom": 18, "magnetic_order": "none"}, "notes_on_the_results": {"notes": ["The plasma frequency is 5.19 eV in the ab plane and 5.08 along c, with a root mean square of 5.16. On their own k-mesh, these sums have 0.49 states per eV and atom at the Fermi level.", "The resistivity times λ is 12.1 × 10⁻¹⁶ Ω m² in the ab plane and 13.1 along c, with a harmonic mean of 12.4."]}, "run_times": {"this_property": ["r²SCAN single point with band energies (10 atoms, 256 k-points, bands at 56 k-points): 21 s on 4 vCPUs (AMD EPYC).", "r²SCAN single point with band energies, 14 runs (10 atoms, 256 k-points): from 10 s (bands at 128 k-points) to 28 s (bands at 1,170 k-points) on 16 vCPUs (AMD EPYC), summing to 4.8 min.", "BoltzTraP2, band interpolation and Boltzmann transport, 5 runs (10 atoms, 9 bands): from 9 s (56 irreducible k-points) to 37 s (1,810 irreducible k-points) on 4 vCPUs (AMD EPYC), summing to 85 s.", "BoltzTraP2, band interpolation and Boltzmann transport (10 atoms, 9 bands, 4,680 irreducible k-points): 2.2 min on 32 vCPUs (AMD EPYC).", "Together these used 2.6 vCPU-hours."]}}